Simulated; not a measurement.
{"formula": "Ag2RhF8", "space_group": "C2/m", "property": "infrared spectrum", "method": {"name": "PBEsol+U (U = 5 eV on Ag and 3.5 eV on Rh), from the harmonic vibrations at Γ and the Born charges", "program": "dft", "known_error": "In our tests of r²SCAN on 200 measured infrared and Raman lines of 41 crystals, half of the frequencies were within 1.6% and nine in ten within 7%, soft ones worst, but no intensity was compared with a measurement; none of those tests was on a magnet or was in PBEsol+U."}, "notes": ["By symmetry, the optical modes are 9Ag + 6Bg, seen in Raman spectra alone; and 6Au + 9Bu, seen in infrared spectra alone.", "Only a few kinds of bond are examined in naming a mode's motion, so it may also stretch others.", "The lines are at their harmonic, transverse frequencies. Stability away from Γ wasn't calculated. Intensities are areas, averaged over directions and for a mole of the formula as it's written. A relative one has the largest as 100, and is null where symmetry forbids the line. Brackets give the direction of the field that is absorbed. Only the main shares of the kinetic energy are given.", "The remaining notes are on the crystal's structure and ground state.", "r²SCAN can choose the wrong magnetic order, or give one to a crystal that really has none."], "caution": "Some of these results are doubtful; see the notes after them.", "structure": {"cell": {"a": 9.084, "b": 7.367, "c": 4.537, "beta": 85.44}, "sites": [["Ag", "4i", 0.3629, 0, 0.2609], ["Rh", "2a", 0, 0, 0], ["F", "4i", 0.1331, 0, 0.311], ["F", "4i", 0.4067, 0, 0.7509], ["F", "8j", 0.1215, 0.1823, 0.8142]], "relaxed_in": "r²SCAN", "starting_structure": "a calculated one from the Alexandria database"}, "values": {"infrared_active_lines": 15, "strongest_line_cm-1": 571, "its_intensity_km_per_mol": 910, "total_intensity_km_per_mol": 3010, "highest_polar_longitudinal_frequency_cm-1": 635, "lines": [{"frequency_cm-1": 50, "symmetry": "Bg", "relative_intensity": null, "raman_active": true, "kinetic_energy": "F 73%, Ag 27%"}, {"frequency_cm-1": 55, "symmetry": "Bu (⊥ b)", "relative_intensity": 0, "raman_active": false, "kinetic_energy": "Ag 38%, F 36%, Rh 26%"}, {"frequency_cm-1": 78, "symmetry": "Ag", "relative_intensity": null, "raman_active": true, "kinetic_energy": "F 58%, Ag 42%"}, {"frequency_cm-1": 85, "symmetry": "Bg", "relative_intensity": null, "raman_active": true, "kinetic_energy": "F 58%, Ag 42%"}, {"frequency_cm-1": 114, "symmetry": "Ag", "relative_intensity": null, "raman_active": true, "kinetic_energy": "Ag 89%"}, {"frequency_cm-1": 126, "symmetry": "Au (∥ b)", "relative_intensity": 0, "raman_active": false, "kinetic_energy": "F 71%, Rh 19%"}, {"frequency_cm-1": 134, "symmetry": "Bu (⊥ b)", "relative_intensity": 5, "raman_active": false, "kinetic_energy": "F 48%, Ag 31%, Rh 21%"}, {"frequency_cm-1": 140, "symmetry": "Bg", "relative_intensity": null, "raman_active": true, "kinetic_energy": "F 99%"}, {"frequency_cm-1": 155, "symmetry": "Au (∥ b)", "relative_intensity": 22, "raman_active": false, "kinetic_energy": "F 54%, Ag 42%"}, {"frequency_cm-1": 160, "symmetry": "Ag", "relative_intensity": null, "raman_active": true, "kinetic_energy": "F 58%, Ag 42%"}, {"frequency_cm-1": 163, "symmetry": "Bg", "relative_intensity": null, "raman_active": true, "kinetic_energy": "F 86%"}, {"frequency_cm-1": 188, "symmetry": "Bg", "relative_intensity": null, "raman_active": true, "kinetic_energy": "F 83%, Ag 17%"}, {"frequency_cm-1": 204, "symmetry": "Au (∥ b)", "relative_intensity": 1, "raman_active": false, "kinetic_energy": "F 100%"}, {"frequency_cm-1": 230, "symmetry": "Au (∥ b)", "relative_intensity": 1, "raman_active": false, "kinetic_energy": "F 82%, Rh 16%"}, {"frequency_cm-1": 239, "symmetry": "Bu (⊥ b)", "relative_intensity": 34, "raman_active": false, "kinetic_energy": "F 86%"}, {"frequency_cm-1": 259, "symmetry": "Au (∥ b)", "relative_intensity": 3, "raman_active": false, "kinetic_energy": "F 91%"}, {"frequency_cm-1": 261, "symmetry": "Ag", "relative_intensity": null, "raman_active": true, "kinetic_energy": "F 100%"}, {"frequency_cm-1": 261, "symmetry": "Bu (⊥ b)", "relative_intensity": 8, "raman_active": false, "kinetic_energy": "F 85%"}, {"frequency_cm-1": 288, "symmetry": "Bu (⊥ b)", "relative_intensity": 0, "raman_active": false, "kinetic_energy": "F 66%, Rh 32%"}, {"frequency_cm-1": 289, "symmetry": "Ag", "relative_intensity": null, "raman_active": true, "kinetic_energy": "F 97%"}, {"frequency_cm-1": 338, "symmetry": "Ag", "relative_intensity": null, "raman_active": true, "kinetic_energy": "F 99%"}, {"frequency_cm-1": 375, "symmetry": "Bu (⊥ b)", "relative_intensity": 14, "raman_active": false, "kinetic_energy": "F 94%"}, {"frequency_cm-1": 399, "symmetry": "Ag", "relative_intensity": null, "raman_active": true, "kinetic_energy": "F 80%, Ag 20%"}, {"frequency_cm-1": 416, "symmetry": "Bu (⊥ b)", "relative_intensity": 42, "raman_active": false, "kinetic_energy": "F 78%, Ag 21%"}, {"frequency_cm-1": 521, "symmetry": "Bg", "relative_intensity": null, "raman_active": true, "kinetic_energy": "F 100%", "motion": "stretches Rh–F"}, {"frequency_cm-1": 541, "symmetry": "Ag", "relative_intensity": null, "raman_active": true, "kinetic_energy": "F 98%", "motion": "stretches Rh–F"}, {"frequency_cm-1": 545, "symmetry": "Bu (⊥ b)", "relative_intensity": 30, "raman_active": false, "kinetic_energy": "F 73%, Rh 27%", "motion": "stretches Rh–F"}, {"frequency_cm-1": 563, "symmetry": "Bu (⊥ b)", "relative_intensity": 70, "raman_active": false, "kinetic_energy": "F 69%, Rh 31%", "motion": "stretches Rh–F"}, {"frequency_cm-1": 569, "symmetry": "Ag", "relative_intensity": null, "raman_active": true, "kinetic_energy": "F 100%", "motion": "stretches Rh–F"}, {"frequency_cm-1": 571, "symmetry": "Au (∥ b)", "relative_intensity": 100, "raman_active": false, "kinetic_energy": "F 70%, Rh 30%", "motion": "stretches Rh–F"}]}, "ground_state": {"method": "r²SCAN", "program": "dft", "energy_above_hull_meV_per_atom": 43, "magnetic_order": "antiferromagnetic"}, "notes_on_the_results": {"notes": ["In r²SCAN the gap is under 0.3 eV, so the crystal was relaxed again in PBEsol+U, with a U of 5 eV on Ag and 3.5 eV on Rh. These results are for that crystal, and the structure that is given is the one from which it began. The new cell is 1.8% larger, and its gap on the k-mesh is 0.53 eV.", "The Born charges, as means over directions and each element's atoms, are 2.65 for Ag, 3.28 for Rh and −1.07 for F. A line's dipole needn't follow from the mean Born charges, since their principal values run from 2.17 to 3.51 for Ag, from 2.00 to 4.36 for Rh and from −2.39 to −0.24 for F.", "The remaining notes are on the crystal's structure and ground state.", "Without a U, the gap in r²SCAN of a compound with moments on an open d shell can be several times too narrow.", "The ground state leaves out spin–orbit coupling, which is strong on Rh, and can change or remove the moments, and with them the order and any gap."]}, "run_times": {"this_property": ["PBEsol+U single point, 7 runs (22 atoms, spin-polarised): from 9 s (18 k-points, light settings) to 35 s (30 k-points) on 4 vCPUs (Intel Xeon), summing to 2.0 min.", "PBEsol+U single point (22 atoms, 128 k-points, spin-polarised): 9 s on 16 vCPUs (AMD EPYC).", "PBEsol+U search for the lowest filling of the orbitals, 2 runs (22 atoms, 8 k-points, spin-polarised, light settings): 21 to 74 s each on 4 vCPUs (Intel Xeon).", "PBEsol+U relaxation (22 atoms, 75 k-points, spin-polarised, 9 steps): 15 s on 16 vCPUs (AMD EPYC).", "PBEsol+U single point with band energies, 2 runs (22 atoms, 128 k-points, spin-polarised): 45 s (bands at 28 k-points) and 54 s (bands at 126 k-points) on 16 vCPUs (Intel Xeon).", "PBEsol+U DFPT Γ-point phonons, permittivity and Born charges with their ground state (22 atoms, 128 k-points, further k-points of its own for the field's response, spin-polarised): 4.6 min on 16 vCPUs (AMD EPYC).", "Together these used 2.0 vCPU-hours."]}}